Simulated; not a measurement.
{"formula": "Sr3Co2NbO9", "space_group": "C2", "property": "refractive index and optical absorption", "method": {"name": "r²SCAN+U by independent particles, moved to HSE06's gap, without excitons, local fields, phonons or spin–orbit coupling", "program": "dft", "known_error": "We have no test on magnets, and in our tests on 54 other crystals with direct gaps over 1.2 eV, it missed the refractive index measured below the gap by 3% on average."}, "notes": ["HSE06 can hold up moments and open a false gap in a compound that is really a metal, as many with one d electron or a mixed valence are.", "The onsets share the error of HSE06's gap. In our tests on 44 magnetic insulators of 3d metals, HSE06 missed the measured gap, mostly an edge of absorption, by 0.7 eV on average, and was usually too wide.", "The remaining notes are on the crystal's structure and ground state.", "In our tests on oxides, the gap in r²SCAN with a U missed measured ones by 0.5 eV on average, and was about as often too wide as too narrow.", "r²SCAN+U can choose the wrong magnetic order, or give one to a crystal that really has none.", "With a U, an order of the d orbitals can distort a crystal far more than it really does."], "caution": "Some of these results are doubtful; see the notes after them.", "values": {"refractive_index_at_long_wavelengths": 2.88, "electronic_permittivity": 8.3, "refractive_index_at_589_nm": 2.68, "refractive_index_at_589_nm_by_polarisation": {"at 29° from a": 1.9, "along b": 2.93, "at 29° from c": 3.2}, "birefringence_at_long_wavelengths": 0.818, "birefringence_at_589_nm": 1.305, "abbe_number": null, "onset_of_direct_absorption_at_1_per_μm_eV": 1.23, "onset_above_band_gap_eV": 0.0, "onset_of_direct_absorption_at_10_per_μm_eV": 1.4, "direct_absorption_at_589_nm_per_μm": 22, "efficiency_of_an_ideal_solar_cell_0.5_μm_thick_by_direct_absorption_percent": 33.0}, "structure": {"cell": {"a": 9.607, "b": 5.559, "c": 6.803, "beta": 90.53}, "sites": [["Sr", "2a", 0, 0, 0], ["Sr", "4c", 0.1655, 0.5006, 0.3239], ["Co", "4c", 0.1667, 0.5024, 0.8389], ["Nb", "2b", 0, 0.0051, 0.5], ["O", "2a", 0, 0.4845, 0], ["O", "4c", 0.0824, 0.7708, 0.6727], ["O", "4c", 0.0851, 0.273, 0.6656], ["O", "4c", 0.1669, 0.0114, 0.3352], ["O", "4c", 0.25, 0.2051, 0.9941]], "relaxed_in": "r²SCAN+U (U = 2.3 eV on Co)", "starting_structure": "a calculated one from the Alexandria database"}, "ground_state": {"method": "r²SCAN+U", "program": "dft", "energy_above_hull_meV_per_atom": 36, "magnetic_order": "antiferromagnetic"}, "notes_on_the_results": {"notes": ["Every transition is moved up by 0.80 eV, which makes the least direct gap 1.23 eV, as in HSE06. That is also its band gap.", "The transition across r²SCAN+U's least direct gap is weak: its Kane energy 2|p|²/m is 0.45 eV, as a mean over polarisations. No transition at that point up to 3.0 eV higher has a mean Kane energy of 1 eV.", "Some polarisation reaches 1 per μm at 1.23 eV, and at 1.44 eV all of them do, a spread of 0.21 eV. The first polarisation lies at 41° from a and the last along b, 90° apart.", "Up to 8 eV, the mean ε₂, smoothed by 0.1 eV, has peaks of 12 at 1.5 eV, 5.8 at 2.2 eV, 5.4 at 3.6 eV and 4.7 at 6.2 eV.", "Light of 589 nm lies above the direct gap, so the index there is the real part of a complex one, which we haven't tested and which can change fast with the wavelength. The mean index doesn't rise from 656 nm to 486, where it is 2.66 and 2.09, so it has no Abbe number.", "Sunlight (AM1.5G) offers 38.4 mA/cm² above the band gap of 1.23 eV, of which a film 500 nm thick on a mirror, with no reflection at its front, absorbs 38.2. With only the radiative loss of a perfect absorber with that gap, a film's efficiency would be 33.0%. That is as uncertain as the absorption near the edge.", "The shift exceeds the gap that it corrects, so the strength of the absorption near the edge is uncertain. Where that absorption is strong, the index is uncertain too, even at long wavelengths. In a magnet one shift for all transitions is crude, and those within an ion's own shell, which colour many such crystals, are missing.", "The remaining notes are on the crystal's structure and ground state.", "The crystal's relaxation began in space group P-3m1 with 15 atoms in the primitive cell, and didn't keep that symmetry."]}, "run_times": {"this_property": ["HSE06 single point with band energies (30 atoms, 18 k-points, bands at 9 k-points, spin-polarised): 86 s on 16 vCPUs (AMD EPYC).", "r²SCAN+U single point with independent-particle optics (30 atoms, 120 k-points, 60-point k-mesh for the optics, 273 bands, k·p interpolation between the k-points, spin-polarised): 2.9 min on 16 vCPUs (AMD EPYC).", "r²SCAN+U single point with independent-particle optics (30 atoms, 120 k-points, 1 k-point for the optics, 95 empty bands, spin-polarised): 4.1 min on 16 vCPUs (AMD EPYC).", "Together these used 2.2 vCPU-hours."]}}